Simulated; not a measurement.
{"formula": "SnMoF6", "space_group": "P-1", "property": "relaxed structure and formation energy", "method": {"name": "r²SCAN+U (U = 2.7 eV on Mo)", "program": "dft", "known_error": "On oxides and halides with a U in our tests, it missed measured formation enthalpies by 0.03 eV per atom and volumes by 1% on average. Its competing phases and elements may have used any of our builds. Put on one zero, their energies agreed within 0.13 meV per atom in nine of ten, but about one magnetic run in fifty ended in another state."}, "notes": ["DFT took every step of the relaxation. No distortion of lower symmetry was looked for, except any that an order of spins or orbitals brings, so the crystal may be unstable against one.", "The values with spin–orbit coupling rest on a further run, with no atom moved and the spins started along c. All the others leave it out.", "The hull is built from a list of measured and predicted phases of these elements, in the same method. Most of those were relaxed by a learned potential and then loosely by DFT, which in a few left the potential's cell as it was.", "The energies of the metals with a U, and of O₂, F₂ and Cl₂, each have a shift that is fitted to measured formation enthalpies.", "In our tests on fluorides of Cr and Co, the method favoured the metal's higher valence by about 0.2 eV per metal atom, which bears on the energy above the hull.", "A label such as F1 counts that element's sites, in the structure's order.", "The formation energy is relative to grey Sn, Mo's fitted energy and F₂'s fitted energy.", "Our list of phases has no other structure of this formula, so none was compared.", "Its gap is called direct or indirect in the zone of the magnetic cell, which is twice as large as the crystal's primitive cell and folds its bands.", "The gap in r²SCAN+U may be too narrow, but a U on Mo or W can also open a gap in a crystal that is really a metal.", "r²SCAN+U can choose the wrong magnetic order, or give one to a crystal that really has none."], "caution": "Some of these results are doubtful; see the notes after them.", "structure": {"cell": {"a": 5.117, "b": 5.573, "c": 5.924, "alpha": 91.44, "beta": 66.5, "gamma": 61.54}, "sites": [["Sn", "1a", 0, 0, 0], ["Mo", "1g", 0, 0.5, 0.5], ["F", "2i", 0.1708, 0.5681, 0.719], ["F", "2i", 0.1432, 0.7147, 0.2824], ["F", "2i", 0.4405, 0.1405, 0.2678]], "relaxed_in": "r²SCAN+U (U = 2.7 eV on Mo)", "before_relaxation": {"source": "a calculated one from the Open Quantum Materials Database", "space_group": "P-1", "cell": {"a": 5.008, "b": 5.048, "c": 5.714, "alpha": 89.95, "beta": 64.56, "gamma": 60.3}, "sites": [["Sn", "1a", 0, 0, 0], ["Mo", "1g", 0, 0.5, 0.5], ["F", "2i", 0.1818, 0.5287, 0.7377], ["F", "2i", 0.2072, 0.7107, 0.2671], ["F", "2i", 0.4416, 0.0892, 0.2713]]}}, "values": {"formation_energy_eV_per_atom": -2.57, "energy_above_hull_meV_per_atom": 137, "band_gap_eV": 1.78, "gap_is_direct": true, "least_direct_gap_eV": 1.78, "density_g_per_cm3": 4.16, "volume_Å3_per_atom": 16.41, "magnetic_order": "antiferromagnetic", "kind_of_order_is_decided_in_this_method": false, "net_moment_μB_per_formula_unit": 0.0, "formation_energy_with_spin_orbit_eV_per_atom": -2.565, "band_gap_with_spin_orbit_eV": 1.78, "dimensions_of_bonding": 3, "is_polar": false, "nearest_neighbours_Å": {"Mo–F": 1.95, "Sn–F": 2.35}, "neighbours": {"Sn": "6 F (2 at 2.35, 2 at 2.42 and 2 at 2.44 Å) [SnF₆ octahedron, angles 82 to 98°]", "Mo": "6 F (4 at 1.95 and 2 at 2.02 Å) [MoF₆ octahedron, angles 87 to 93°]", "F1": "1 Mo at 1.95 Å and 1 Sn at 2.44 Å (Mo–F–Sn 132°)", "F2": "1 Mo at 1.95 Å and 1 Sn at 2.42 Å (Mo–F–Sn 141°)", "F3": "1 Mo at 2.02 Å and 1 Sn at 2.35 Å (Mo–F–Sn 138°)"}, "lowest_mixture_of_other_formulas": [{"formula": "MoF3", "space_group": "R-3c", "share_of_atoms": 0.5, "formation_energy_eV_per_atom": -2.795, "structure_is_from": "the Materials Project"}, {"formula": "SnF3", "space_group": "C2/c", "share_of_atoms": 0.5, "formation_energy_eV_per_atom": -2.62, "structure_is_by_analogy": true}], "energy_above_that_mixture_meV_per_atom": 137}, "notes_on_the_results": {"notes": ["The lowest orders that were compared lie within 1 meV per magnetic atom of each other, so in this method the crystal would order only below about 10 K, if at all, unless other pairs of spins couple more strongly.", "Through its 6 F, Sn shares corners with 6 Mo. Through its 6 F, Mo shares corners with 6 Sn.", "The magnetic order is undecided, since the lowest states are too close to rank with confidence.", "The gap depends on the order: in r²SCAN+U and on the same k-points, another state, with a net moment of 2.0 μB per formula unit, has a gap that is 0.28 eV narrower.", "Occupations of the d shells' natural orbitals, out of 1 for each spin, with U = 2.7 eV on Mo: Mo, majority 0.97 × 2, 0.31, 0.28, 0.22 and minority 0.28, 0.26, 0.17, 0.14 × 2.", "The electrons with a U may settle in several states, and this is the lowest that a search found in this cell."]}, "run_times": {"relaxation_and_ground_state": ["The learned potential PET-MAD, first guess at the structure, which DFT may not use (8 atoms): 19 s on 4 vCPUs (AMD EPYC).", "r²SCAN+U single point, 34 runs: from 6 s (8 atoms, 48 k-points, light settings) to 19 s (16 atoms, 32 k-points, spin-polarised, light settings) on 4 vCPUs (AMD EPYC), summing to 8.0 min.", "r²SCAN+U single point, 4 runs (spin-polarised, light settings): from 7 s (8 atoms, 216 k-points) to 11 s (16 atoms, 108 k-points) on 16 vCPUs (AMD EPYC), summing to 36 s.", "r²SCAN+U search for the lowest filling of the orbitals, 4 runs (spin-polarised, light settings): from 35 s (8 atoms, 3×3×3 k-mesh) to 1.7 min (16 atoms, 12 k-points) on 4 vCPUs (AMD EPYC), summing to 4.7 min.", "r²SCAN+U relaxation, 12 runs (spin-polarised): from 10 s (8 atoms, 100 k-points, 2 steps) to 28 s (8 atoms, 100 k-points, 19 steps) on 16 vCPUs (AMD EPYC), summing to 3.8 min.", "r²SCAN+U single point with band energies, 3 runs (16 atoms, spin-polarised): from 8 s (24 k-points, bands at 12 k-points) to 28 s (160 k-points, bands at 140 k-points) on 16 vCPUs (AMD EPYC), summing to 54 s.", "r²SCAN+U+SOC single point with band energies (16 atoms, 24 k-points, bands at 12 k-points): 32 s on 16 vCPUs (AMD EPYC).", "Together these used 2.4 vCPU-hours."]}}